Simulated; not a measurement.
{"formula": "KZrVF7", "space_group": "Pnna", "property": "a calculation that gave no result", "of": {"calculation": "magnetocrystalline anisotropy", "settings": {"functional": "r2SCAN", "self-consistent": false}}, "method": {"name": "magnetocrystalline anisotropy, for the crystal as relaxed in r²SCAN+U (U = 1 eV on V)", "program": "dft"}, "notes": ["The remaining notes are on the crystal's structure and ground state.", "In our tests on five chlorides and bromides, the gap in r²SCAN with a U was up to 1.5 eV too narrow. We have tested no fluoride, whose gap may be several eV too narrow.", "r²SCAN+U can choose the wrong magnetic order, or give one to a crystal that really has none."], "caution": "The crystal's structure or ground state is in some doubt; see the notes after the results.", "structure": {"cell": {"a": 11.156, "b": 7.847, "c": 6.413}, "sites": [["K", "4c", 0.25, 0, 0.2291], ["Zr", "4d", 0.594, 0.25, 0.25], ["V", "4d", 0.9028, 0.25, 0.25], ["F", "4d", 0.4149, 0.25, 0.25], ["F", "8e", 0.0444, 0.1846, 0.446], ["F", "8e", 0.1042, 0.0035, 0.8478], ["F", "8e", 0.251, 0.2049, 0.5689]], "relaxed_in": "r²SCAN+U (U = 1 eV on V)", "starting_structure": "a measured one from the Crystallography Open Database"}, "ground_state": {"method": "r²SCAN+U", "program": "dft", "energy_above_hull_meV_per_atom": 7, "magnetic_order": "ferromagnetic", "kind_of_order_is_decided_in_this_method": false}, "notes_on_the_results": {"notes": ["The anisotropy is not settled, since the spins' response to spin–orbit coupling comes out unstable. An unstable response may be the method's fault, or the calculated collinear order may be no minimum.", "The remaining notes are on the crystal's structure and ground state.", "The magnetic order is undecided, since the lowest states are too close to rank with confidence."]}, "run_times": {"this_calculation": ["r²SCAN single point with force-theorem magnetic anisotropy, stopped by an error, 3 runs (40 atoms, 18 k-points, spin-polarised): 74 s to 2.8 min each on 16 vCPUs (AMD EPYC), summing to 5.5 min."]}}